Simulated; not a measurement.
{"reaction": "Ti(iBu)(OMe)3 → TiH(OMe)3 + Me2C=CH2", "what": "β-Hydride elimination from iBu in isobutyltrimethoxotitanium, in the gas", "ligands": {"iBu": "isobutyl", "OMe": "methoxo"}, "about": "Each species is calculated as one uncharged molecule in vacuum, in its lowest form found, whatever its form in a real solid, liquid or vapour. Molecules are chosen to fill series, and some have never been made.", "series": ["β-Hydride elimination from iBu in M(iBu)(OMe)3, in the gas", "β-Hydride elimination from X in Ti(OMe)3X, in the gas", "β-Hydride elimination from iBu in Ti(iBu)Z3, in the gas"], "method": {"program": "The DFT code, in Gaussian basis sets, with all electrons and scalar relativity (X2C).", "structures": "Shapes, conformers and spins were searched with the learned potential OrbMol-v2. The lowest few of each spin were then relaxed in PBE0-D3(BJ), which also gave the harmonic vibrations. That used x2c-TZVPPall on C and H, and the energies' basis on other atoms.", "energies": "Single points on those structures, each with a search for lower electronic states, in x2c-TZVPPall (quadruple zeta from K on) with added diffuse functions, and with no counterpoise correction. Open shells are unrestricted, and so is a singlet where that lowers it. Each species has the spin that is lowest in ωB97M-V, which is the main method. ωB97M(2) is a double hybrid.", "CCSD(T)": "On restricted Hartree–Fock orbitals, in x2c-TZVPPall, plus MP2's change on going to x2c-QZVPPall with added diffuse functions. Hf to Hg instead have cc-pwCVTZ-PP and cc-pwCVQZ-PP, with core potentials. The valence is correlated, with any shells just under it, and the rest is frozen. It isn't extrapolated to a complete basis.", "thermal_terms": "An ideal gas at 1 bar, of rigid rotors with PBE0-D3(BJ)'s unscaled harmonic vibrations. The entropy of modes under about 100 cm⁻¹ is damped by Grimme's formula. Only one conformer counts, so entropies and free energies of floppy molecules are rough. All the methods share these terms, and the spin–orbit shift.", "charges_and_bond_orders": "Intrinsic charges and spin populations come from the DFT code's own form of intrinsic atomic orbitals, and bond orders are Wiberg–Mayer indices in similar orbitals.", "spin_orbit_coupling": "Only degenerate radicals' first-order lowering is counted, from their PBE0 orbitals, or for a free atom from the DFT code's built-in PBE atom."}, "check_against_measurements": "This kind of step is unchecked, as the check had no such case. On 16 measured enthalpies of reductive elimination (of H2, CH4, SiH4 or a halogen, mostly from groups 13 and 14), ωB97M-V is off by a mean of 11 kJ/mol (3.7%), and passes the marks that were set beforehand.", "check_of_the_search": "Of 139 random reactions that were searched again, with 2.5 times the effort and other random starts, 0 of 263 species and 2 of 32 saddles came out over 4 kJ/mol lower. The largest fall in a barrier was 41 kJ/mol (13%). The reaction enthalpies moved by a mean of 0.1 kJ/mol (0.04%). That leaves out 1 whose repeat hadn't ended.", "products_less_reactants": {"enthalpy_at_298_K_kJ_per_mol": {"ωB97M-V": 102.1, "PBE0-D3(BJ)": 114.0, "r²SCAN-D4": 109.1, "ωB97M(2)": 106.4, "CCSD(T)": 109.7}, "agreement": "The 5 values agree on its sign. They span 12 kJ/mol, or 12% of ωB97M-V's.", "its_parts_kJ_per_mol": {"ωB97M-V electronic energy": 117.6, "spin–orbit shift": 0.0, "PBE0-D3(BJ) zero-point energy": -16.2, "heating to 298 K": 0.7}, "PBE0-D3(BJ)_entropy_at_298_K_J_per_mol_K": 171, "ωB97M-V_Gibbs_energy_at_1_bar_kJ_per_mol": {"298 K": 51, "500 K": 14, "700 K": -22}, "D3(BJ)_dispersion's_part_of_PBE0's_value_kJ_per_mol": 19.6}, "barrier": {"path": "One step, in the reactant's spin, in which a hydrogen moves from the ligand's β carbon to the centre, through a four-membered ring. No other mechanism was searched, and one may be faster.", "no_result": "In 32 tries the learned potential OrbMol-v2 found no saddle point that joins these reactants and products. That doesn't show that there is none."}, "species": [{"species": "Ti(iBu)(OMe)3", "name": "isobutyltrimethoxotitanium", "formula": "C7H18O3Ti", "spin": "singlet", "starts_relaxed": {"by the learned potential": 40, "by DFT, until clearly higher": 2}, "in_PBE0-D3(BJ)": {"bonds_to_the_centre": [{"ligand": "iBu", "count": 1, "distances_Å": {"Ti–C": 2.091}, "bond_order": 0.84, "relaxed_force_constant_N_per_m": 181, "ligand's_intrinsic_charge_e": -0.35}, {"ligand": "OMe", "count": 3, "distances_Å": {"Ti–O": 1.782}, "bond_order": 1.0, "relaxed_force_constant_N_per_m": 367, "ligand's_intrinsic_charge_e": -0.36}], "angles_degrees": {"C–Ti–O": [103, 106, 107], "O–Ti–O": [113, 114]}, "centre's_charge_e": {"intrinsic": 1.43, "Bader": 2.2}, "dipole_moment_D": 1.67, "highest_filled_level_eV": -6.69, "orbital_gap_eV": 6.15, "zero_point_energy_kJ_per_mol": 645.0, "entropy_at_298_K_J_per_mol_K": 573, "strongest_harmonic_infrared_bands_[cm⁻¹,km/mol]": [[649, 147], [1206, 1153], [1241, 206], [3008, 286], [3080, 188]], "atoms_Å": "Ti 0.000 0.000 0.000; C -2.880 0.912 2.117; C -1.655 1.807 1.989; C -1.852 2.829 0.877; C -0.379 0.994 1.800; H -3.778 1.502 2.317; H -3.042 0.349 1.195; H -2.760 0.194 2.932; H -1.563 2.366 2.931; H -2.046 2.331 -0.078; H -2.703 3.482 1.088; H -0.966 3.455 0.751; H -0.291 0.224 2.578; H 0.506 1.639 1.899; C 2.727 -1.430 0.246; O 1.407 -1.022 0.388; H 3.249 -1.353 1.205; H 2.770 -2.472 -0.085; H 3.257 -0.812 -0.486; C -2.255 -2.060 -0.540; O -1.465 -0.927 -0.400; H -2.651 -2.126 -1.558; H -3.100 -2.016 0.154; H -1.684 -2.970 -0.329; C 0.111 2.061 -2.303; O 0.366 1.275 -1.187; H 1.035 2.232 -2.863; H -0.614 1.581 -2.968; H -0.291 3.032 -1.998"}}, {"species": "TiH(OMe)3", "name": "hydridotrimethoxotitanium", "formula": "C3H10O3Ti", "spin": "singlet", "starts_relaxed": {"by the learned potential": 32, "by DFT, until clearly higher": 1}, "in_PBE0-D3(BJ)": {"bonds_to_the_centre": [{"ligand": "H", "count": 1, "distances_Å": {"Ti–H": 1.7}, "bond_order": 0.84, "relaxed_force_constant_N_per_m": 171, "ligand's_intrinsic_charge_e": -0.31}, {"ligand": "OMe", "count": 3, "distances_Å": {"Ti–O": 1.771}, "bond_order": 1.03, "relaxed_force_constant_N_per_m": 388, "ligand's_intrinsic_charge_e": -0.34}], "angles_degrees": {"H–Ti–O": [105], "O–Ti–O": [114]}, "centre's_charge_e": {"intrinsic": 1.35, "Bader": 2.19}, "dipole_moment_D": 2.7, "highest_filled_level_eV": -7.74, "orbital_gap_eV": 7.01, "zero_point_energy_kJ_per_mol": 345.5, "entropy_at_298_K_J_per_mol_K": 454, "strongest_harmonic_infrared_bands_[cm⁻¹,km/mol]": [[696, 357], [1208, 1349], [1744, 318], [3015, 270], [3088, 175]], "atoms_Å": "Ti 0.000 0.000 0.000; H -0.875 -1.439 -0.230; C 0.208 0.537 3.047; O -0.182 0.360 1.725; H 0.088 1.584 3.340; H 1.255 0.252 3.191; H -0.414 -0.078 3.703; C -1.522 2.304 -1.411; O -0.788 1.175 -1.065; H -0.889 3.020 -1.943; H -2.351 2.022 -2.066; H -1.933 2.793 -0.522; C 2.817 -0.372 -1.242; O 1.656 -0.406 -0.479; H 2.678 0.231 -2.144; H 3.640 0.053 -0.660; H 3.095 -1.387 -1.541"}}, {"species": "Me2C=CH2", "name": "isobutene", "formula": "C4H8", "smiles": "C=C(C)C", "spin": "singlet"}], "run_times": ["search over shapes, conformers and spins, with the learned potential OrbMol-v2, 3 runs (12 to 29 atoms): 18 to 449 s each on 4 vCPUs (AMD EPYC, Intel Xeon).", "PBE0-D3(BJ) relaxations and vibrations, in the DFT code (29 atoms): 449 s on 16 vCPUs (AMD EPYC).", "single points in four functionals, with PBE0's charges and bond orders, in the DFT code (29 atoms): 162 s on 16 vCPUs (AMD EPYC).", "PBE0-D3(BJ) relaxations and vibrations, in the DFT code (17 atoms): 99 s on 8 vCPUs (AMD EPYC).", "single points in four functionals, with PBE0's charges and bond orders, in the DFT code (17 atoms): 61 s on 8 vCPUs (AMD EPYC).", "PBE0-D3(BJ) relaxations and vibrations, in the DFT code (12 atoms): 16 s on 4 vCPUs (AMD EPYC).", "single points in four functionals, with PBE0's charges and bond orders, in the DFT code (12 atoms): 53 s on 4 vCPUs (AMD EPYC).", "CCSD(T) in a triple-zeta basis, and MP2 in a quadruple-zeta one, in the DFT code (29 atoms): 61 s on one H200.", "CCSD(T) in a triple-zeta basis, and MP2 in a quadruple-zeta one, in the DFT code (17 atoms): 211 s on 16 vCPUs (AMD EPYC).", "CCSD(T) in a triple-zeta basis, and MP2 in a quadruple-zeta one, in the DFT code (12 atoms): 16 s on 8 vCPUs (AMD EPYC).", "search for the saddle point, with the learned potential OrbMol-v2 (29 atoms): 713 s on 4 vCPUs (AMD EPYC)."]}